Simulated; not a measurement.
{"guest": "H", "face": "Ti(0001)", "about": "H in place of Ti, from the face inwards. That bears on whether it gathers at the face of a growing film of Ti, or is buried in it.", "method": "Plane-wave PAW DFT in VASP 6.6.1, with its usual datasets at 450 eV. rev-vdW-DF2 made the structures, from the proposals of the learned potential PET-MAD. RPBE, BEEF-vdW and r²SCAN+rVV10 are single points on those, with all lengths scaled to each one's own lattice. The face is an ideal one, in a small cell with no other defect, and energies are electronic unless they say otherwise. The slab is Ti42, 11.5 Å thick with its lowest 14 atoms held, in a cell of 0.51 nm² by 25 Å. Its k-mesh is 3×3 for structures and 5×5 for energies, which are extrapolated from a Gaussian smearing of 0.2 eV, and have a dipole correction. The slab's runs have no spin, and each state was tested for a magnet from one start in rev-vdW-DF2. Against rev-vdW-DF2's, lengths are +1.8% in RPBE, +0.7% in BEEF-vdW, +0.6% in r²SCAN+rVV10. The guest is counted from ½ H2, in the gas, and the atom that it replaces from solid Ti.", "search": "One Ti atom was replaced in each of 3 of its planes. At each site, PET-MAD relaxed 32 starts up to 1.5 Å off the site, and DFT the lowest one or two that stayed within 2.4 Å of it and left the other atoms on theirs. Any structure in which whole planes of the film had slid was set aside, even if lower, since these values are for the unfaulted film. The guest may be lower between the atoms, on top of the face, or where a neighbour has filled the site, none of which is sought here, and nor is any barrier.", "known_errors": ["Our check against measurements, mostly quoted ones, had only lone atoms in pure metals, with no halogen and only two on a lattice site. It added the interstitials' zero-point energies. For the deepest H's energy against the enthalpy of solution in the bulk, in 14 cases (H), rev-vdW-DF2 was off by a mean 0.11 eV (24% of their mean size), and by 21% in the changes between them, which met our mark. The first figure is 42% in RPBE, 52% in BEEF-vdW and 23% in r²SCAN+rVV10. For the face's state against the deepest, beside the enthalpy of segregation, in 15 cases (C, S, Si and H), rev-vdW-DF2 was off by a mean 0.29 eV (23% of their mean size), and by 56% in the changes between them, which missed our mark. The first figure is 25% in RPBE, 25% in BEEF-vdW and 30% in r²SCAN+rVV10. Those on a lattice site were off by 0.70 eV (50%) and 0.75 eV (79%), against measurements that we had marked beforehand as weak.", "In random samples, the differences between a case's states and tops moved by a mean 0.01 eV (1% of their mean size) and at most 0.10 eV, in 174 cases, with two more k-points each way in rev-vdW-DF2. Lone atoms' formation energies then moved by a mean 0.01 eV (1% of their mean size) and at most 0.14 eV, in 171 cases. The Bader charges' grid wasn't tested.", "Our DFT code, a second code with its own datasets, differed on the energies between states and tops by a mean 0.02 eV (1% of their mean size) and at most 0.14 eV, in 122 cases, and in r²SCAN+rVV10 by a mean 0.02 eV (1% of their mean size) and at most 0.15 eV, in 122 cases. It didn't repeat the formation energies.", "On lattice sites, a larger slab moved those differences in rev-vdW-DF2 by a mean 0.11 eV (13% of their mean size) and at most 0.53 eV, in 18 cases, and the formation energies by a mean 0.09 eV (5% of their mean size) and at most 0.59 eV, in 20 cases.", "Between the atoms, a larger slab moved those differences in rev-vdW-DF2 by a mean 0.08 eV (4% of their mean size) and at most 0.37 eV, in 9 cases, and the formation energies by a mean 0.05 eV (4% of their mean size) and at most 0.20 eV, in 9 cases.", "With three times the starts, on the same potential, 1 of 119 states and 1 of 15 tops were new or over 0.05 eV lower."], "sites": [{"site_under_the_outermost_atoms_Å": 0.0, "the_guest_lies": "at the side of the vacancy, whose own cost these energies include", "formation_energy_eV": {"rev-vdW-DF2": 0.03, "RPBE": 0.15, "BEEF-vdW": 0.16, "r²SCAN+rVV10": -0.11, "range": "0.27 eV, 240% of their mean size", "signs": "differ"}, "energy_over_that_at_4.5_Å_eV": {"rev-vdW-DF2": -1.28, "RPBE": -1.32, "BEEF-vdW": -1.4, "r²SCAN+rVV10": -1.59, "range": "0.31 eV, 22% of their mean size", "signs": "agree"}, "in_rev-vdW-DF2": {"move_off_the_site_Å": 2.02, "height_over_the_clean_face's_outermost_atoms_Å": -1.06, "nearest_neighbours_Å": {"Ti": [1.96, 2.03, 2.03, 2.05, 2.06]}, "bader_charge_e": -0.7, "largest_move_of_a_film_atom_Å": 0.16, "it_and_its_neighbours_Å": "H 0.00 0.00 -1.06; Ti 1.04 1.20 -2.19; Ti -1.73 0.27 -2.09; Ti 0.52 -1.67 -2.10; Ti -0.54 1.69 -0.04; Ti 1.72 -0.32 0.03"}}, {"site_under_the_outermost_atoms_Å": 2.2, "the_guest_lies": "at the side of the vacancy, whose own cost these energies include", "formation_energy_eV": {"rev-vdW-DF2": 1.17, "RPBE": 1.42, "BEEF-vdW": 1.43, "r²SCAN+rVV10": 1.3, "range": "0.26 eV, 20% of their mean size", "signs": "agree"}, "energy_over_that_at_4.5_Å_eV": {"rev-vdW-DF2": -0.14, "RPBE": -0.05, "BEEF-vdW": -0.13, "r²SCAN+rVV10": -0.18, "range": "0.13 eV, 104% of their mean size", "signs": "agree"}, "in_rev-vdW-DF2": {"move_off_the_site_Å": 1.15, "height_over_the_clean_face's_outermost_atoms_Å": -1.33, "nearest_neighbours_Å": {"Ti": [1.88, 1.99, 2.0, 2.13, 2.18]}, "bader_charge_e": -0.69, "largest_move_of_a_film_atom_Å": 0.83, "it_and_its_neighbours_Å": "H 0.00 0.00 -1.33; Ti 0.23 -0.78 0.37; Ti -1.71 0.83 -0.76; Ti 1.64 -0.82 -2.13; Ti 0.82 1.77 -0.49; Ti -0.94 -1.78 -2.17"}}, {"site_under_the_outermost_atoms_Å": 4.5, "the_guest_lies": "at the side of the vacancy, whose own cost these energies include", "formation_energy_eV": {"rev-vdW-DF2": 1.31, "RPBE": 1.47, "BEEF-vdW": 1.56, "r²SCAN+rVV10": 1.48, "range": "0.25 eV, 17% of their mean size", "signs": "agree"}, "in_rev-vdW-DF2": {"move_off_the_site_Å": 2.09, "height_over_the_clean_face's_outermost_atoms_Å": -3.39, "nearest_neighbours_Å": {"Ti": [1.96, 2.04, 2.04, 2.09, 2.1]}, "bader_charge_e": -0.69, "largest_move_of_a_film_atom_Å": 0.22, "it_and_its_neighbours_Å": "H 0.00 0.00 -3.39; Ti 1.02 1.18 -2.20; Ti -0.53 1.56 -4.58; Ti 1.62 -0.37 -4.58; Ti -1.77 0.23 -2.30; Ti 0.48 -1.74 -2.31"}}], "doubts": ["Some of these results are doubtful; see the notes after them."], "notes_on_the_results": {"doubts": ["The clean slab is 0.02 eV lower with spin in rev-vdW-DF2, with a moment of 5.1 μB. Every method's energy includes that gain, and the structure wasn't relaxed with it.", "The state at 0.0 Å isn't the lowest that was found. A structure with the guest over 2.4 Å from the site lies 0.41 eV lower, in rev-vdW-DF2 on the structures' mesh, and such structures weren't sought for themselves.", "The state at 2.2 Å has a whole plane of the film shifted sideways by 0.3 Å, so its energy may depend on the slab's size.", "The state at 2.2 Å isn't the lowest that was found. A structure with one of the film's atoms moved by over 1.5 Å lies 1.07 eV lower, in rev-vdW-DF2 on the structures' mesh, and such structures weren't sought for themselves."]}, "run_times": ["rev-vdW-DF2 single points on a crystal at several volumes in VASP (2 atoms): 539 s on 16 vCPUs (AMD EPYC).", "RPBE single points on a crystal at several volumes in VASP (2 atoms): 63 s on 16 vCPUs (AMD EPYC).", "BEEF-vdW single points on a crystal at several volumes in VASP (2 atoms): 542 s on 16 vCPUs (AMD EPYC).", "r²SCAN+rVV10 single points on a crystal at several volumes in VASP (2 atoms): 160 s on 16 vCPUs (AMD EPYC).", "a search with the learned potential PET-MAD, 4 runs (42 atoms): 29 to 73 s each on 16 vCPUs (AMD EPYC).", "rev-vdW-DF2 relaxation of a slab in VASP, with the learned potential PET-MAD choosing the steps, 9 runs (42 atoms): 1,191 to 3,190 s each on 16 vCPUs (AMD EPYC, Intel Xeon).", "rev-vdW-DF2 single point on a slab in VASP, with Bader's charges by critic2, 6 runs (42 atoms): 1,222 to 3,762 s each on 16 vCPUs (AMD EPYC, Intel Xeon).", "RPBE, BEEF-vdW and r²SCAN+rVV10 single points on a slab in VASP, 4 runs (42 atoms): 5,431 to 7,223 s each on 16 vCPUs (AMD EPYC, Intel Xeon).", "rev-vdW-DF2 test for spin in VASP, 4 runs (42 atoms): 6,105 to 10,992 s each on 16 vCPUs (AMD EPYC, Intel Xeon).", "rev-vdW-DF2 relaxation of a molecule, and its single points in four functionals, in VASP (2 atoms): 132 s on 16 vCPUs (AMD EPYC)."]}